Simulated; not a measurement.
{"formula": "NpIr2Si2", "space_group": "P4/nmm", "property": "plasma frequency and Fermi velocity", "method": {"name": "r²SCAN", "program": "The DFT code and BoltzTraP2 26.3.1", "known_error": "In our tests on 28 metals, its plasma frequencies missed the measured ones by 13% in the median and were mostly too high, most of all in the magnets Fe and FeSn, at 1.7 and 2.6 times the measured."}, "notes": ["BoltzTraP2 interpolated the bands from 1241 irreducible k-points. The sums over the Fermi surface are at 300 K, without spin–orbit coupling, averaged over magnetic domains. The plasma frequency is Drude's, unscreened. All electrons are taken to have one mean free path λ, which isn't calculated. Correlations that make electrons heavier are left out.", "In reality an actinide's 5f bands are much changed by spin–orbit coupling and by correlation, which are left out, so these figures are only a rough guide wherever those bands reach the Fermi level.", "These are the figures of the magnetic order that is given, and can change much with that order.", "The remaining notes are on the crystal's structure and ground state.", "A real form can lie above another if it is made at high pressure or temperature. DFT can also misrank two forms, as r²SCAN puts rutile above anatase, and hcp Co above bcc.", "A partly filled 5f shell has several states in r²SCAN, and a calculation can end in one that is up to 0.1 eV per atom above the lowest, with another gap and another ranking of the magnetic orders. In our tests, r²SCAN's volumes for metals with moments on uranium, plutonium or americium ran from 6% too small to 15% too large.", "The ground state's moments on neptunium are the spins alone, without the orbital moments that spin–orbit coupling brings. The real moments on neptunium, and their order, may be quite different, and in many such metals they vanish.", "DFT can miss strong correlation in the 5f bands of neptunium, so the real states at the Fermi level may be quite different.", "r²SCAN can give a metal moments that are too large, or that the real one lacks, and can choose the wrong order."], "caution": "The crystal's structure or ground state is in some doubt; see the notes after the results.", "values": {"plasma_frequency_eV": 3.22, "rms_fermi_velocity_1e5_m_per_s": 3.66, "resistivity_times_mean_free_path_1e-16_ohm_m2": 18.5, "lowest_plasma_frequency_eV": 2.1, "highest_plasma_frequency_eV": 3.66, "resistivity_times_mean_free_path_along_best_axis_1e-16_ohm_m2": 14.8, "resistivity_times_mean_free_path_along_worst_axis_1e-16_ohm_m2": 37.5}, "structure": {"origin_choice": 2, "cell": {"a": 4.143, "c": 9.844}, "sites": [["Np", "2c", 0.25, 0.25, 0.2563], ["Ir", "2a", 0.75, 0.25, 0], ["Ir", "2c", 0.25, 0.25, 0.6277], ["Si", "2b", 0.75, 0.25, 0.5], ["Si", "2c", 0.25, 0.25, 0.8699]], "relaxed_in": "r²SCAN", "starting_structure": "a calculated one from the Materials Project"}, "ground_state": {"method": "r²SCAN", "program": "dft", "energy_above_hull_meV_per_atom": 10, "magnetic_order": "antiferromagnetic"}, "notes_on_the_results": {"notes": ["The plasma frequency is 3.66 eV in the ab plane and 2.10 along c, with a root mean square of 3.22. On their own k-mesh, these sums have 0.50 states per eV and atom at the Fermi level.", "The resistivity times λ is 14.8 × 10⁻¹⁶ Ω m² in the ab plane and 37.5 along c, with a harmonic mean of 18.5.", "The remaining notes are on the crystal's structure and ground state.", "The crystal lies 10 meV per atom above another structure of this formula, one built by analogy with a form of UIr₂Si₂, in space group I4/mmm.", "In its magnetic order, a distortion strains the crystal by up to 1.1% and shifts atoms by up to 0.02 Å, which is averaged out in the structure that is given."]}, "run_times": {"this_property": ["r²SCAN single point with band energies, 11 runs (20 atoms, 252 k-points, spin-polarised): from 5.2 min (bands at 320 k-points) to 8.0 min (bands at 169 k-points) on 16 vCPUs (AMD EPYC), summing to 76 min.", "BoltzTraP2, band interpolation and Boltzmann transport, 4 runs (20 atoms, 26 bands): from 5 s (70 irreducible k-points) to 13 s (1,241 irreducible k-points) on 4 vCPUs, summing to 28 s.", "Together these used 20 vCPU-hours."]}}